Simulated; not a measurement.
{"formula": "Y5MgSe6", "space_group": "C2/m", "property": "relaxed structure and formation energy", "method": {"name": "r²SCAN", "program": "dft", "known_error": "On compounds other than oxides and halides in our tests, it missed measured formation enthalpies by 0.06 eV per atom and volumes by 1.6% on average. Its competing phases and elements may have used any of our builds. Put on one zero, their energies agreed within 0.13 meV per atom in nine of ten, but about one magnetic run in fifty ended in another state."}, "notes": ["A learned potential took the relaxation's first steps, and DFT finished it. No distortion of lower symmetry was looked for, except any that an order of spins or orbitals brings, so the crystal may be unstable against one.", "The hull is built from a list of measured and predicted phases of these elements, in the same method. Most of those were relaxed by a learned potential and then loosely by DFT, which in a few left the potential's cell as it was.", "In our tests the cohesive energies of 22 transition metals missed by 0.4 eV per atom on average, and a compound carries its elements' errors in proportion.", "The states at the Fermi level are averaged over about 0.1 eV.", "A label such as Y1 counts that element's sites, in the structure's order.", "The formation energy is relative to hcp Y (ferromagnetic in r²SCAN, unlike the real metal; the moments lower that metal by about 40 meV per Y atom), hcp Mg and trigonal Se.", "Our list of phases has no other structure of this formula, so none was compared."], "structure": {"cell": {"a": 6.988, "b": 12.188, "c": 6.995, "beta": 109.5}, "sites": [["Y", "2a", 0, 0, 0], ["Y", "4g", 0, 0.3282, 0], ["Y", "4h", 0, 0.1672, 0.5], ["Mg", "2d", 0, 0.5, 0.5], ["Se", "4i", 0.2636, 0, 0.7419], ["Se", "8j", 0.2394, 0.3408, 0.7412]], "relaxed_in": "r²SCAN", "before_relaxation": {"source": "a calculated one from the Alexandria database", "space_group": "C2/m", "cell": {"a": 7.028, "b": 12.243, "c": 7.019, "beta": 109.5}, "sites": [["Y", "2a", 0, 0, 0], ["Y", "4g", 0, 0.3279, 0], ["Y", "4h", 0, 0.1673, 0.5], ["Mg", "2d", 0, 0.5, 0.5], ["Se", "4i", 0.2642, 0, 0.7426], ["Se", "8j", 0.239, 0.341, 0.7409]]}}, "values": {"formation_energy_eV_per_atom": -1.886, "energy_above_hull_meV_per_atom": 80, "cohesive_energy_eV_per_atom": 5.01, "band_gap_eV": 0.0, "states_at_fermi_level_per_eV_per_atom": 0.4, "unenhanced_sommerfeld_coefficient_mJ_per_K2_per_mol_of_atoms": 0.93, "density_g_per_cm3": 5.58, "volume_Å3_per_atom": 23.4, "magnetic_order": "none", "dimensions_of_bonding": 3, "is_polar": false, "nearest_neighbours_Å": {"Mg–Se": 2.73, "Y–Se": 2.85}, "neighbours": {"Y1": "6 Se (4 at 2.86 and 2 at 2.98 Å) [YSe₆ octahedron, angles 86 to 94°]", "Y2": "6 Se (2 at 2.85, 2 at 2.90 and 2 at 2.94 Å) [YSe₆ octahedron, angles 84 to 93°]", "Y3": "6 Se (4 at 2.87 and 2 at 2.89 Å) [YSe₆ octahedron, angles 85 to 92°]", "Mg": "6 Se (2 at 2.73 and 4 at 2.74 Å) [MgSe₆ octahedron]", "Se1": "1 Mg at 2.73 Å and 5 Y (2 at 2.89, 2 at 2.90 and 1 at 2.98 Å)", "Se2": "1 Mg at 2.74 Å and 5 Y at 2.85 to 2.94 Å"}, "shortest_distances_of_other_pairs_Å": {"Y–Y": 3.98}, "lowest_mixture_of_other_formulas": [{"formula": "Y5Se6", "space_group": "C2/m", "share_of_atoms": 0.917, "formation_energy_eV_per_atom": -2.145, "structure_is_from": "Alexandria"}, {"formula": "Mg", "share_of_atoms": 0.083}], "energy_above_that_mixture_meV_per_atom": 80}, "notes_on_the_results": {"notes": ["Through their 6 Se, Y1 and Y2 each share edges with 10 Y and 2 Mg, and corners with 4 Y (Y–Se–Y 174 to 175°) and 2 Mg. Through its 6 Se, Y3 shares edges with 9 Y and 3 Mg, and corners with 6 Y (Y–Se–Y 174 to 175°). Through its 6 Se, Mg shares edges with 12 Y, and corners with 6 Y.", "No lower state came from starting with parallel spins."]}, "run_times": {"relaxation_and_ground_state": ["The learned potential PET-MAD, first guess at the structure, which DFT may not use (12 atoms): 15 s on 4 vCPUs (AMD EPYC).", "r²SCAN single point, 2 runs (12 atoms): 16 s (5×5×5 k-mesh, light settings) and 30 s (36 k-points, spin-polarised) on 4 vCPUs (AMD EPYC).", "r²SCAN single point, 3 runs (12 atoms): from 7 s (288 k-points) to 9 s (5×5×5 k-mesh, spin-polarised, light settings) on 16 vCPUs (AMD EPYC), summing to 24 s.", "r²SCAN relaxation (12 atoms, 135 k-points, 4 steps): 12 s on 16 vCPUs (AMD EPYC).", "r²SCAN single point with band energies (12 atoms, 192 k-points, bands at 222 k-points): 18 s on 16 vCPUs (AMD EPYC).", "Together these used 18 vCPU-minutes."]}}